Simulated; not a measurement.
{"formula": "Cs2NaPuBr5", "space_group": "Cmc2_1", "property": "electric field gradients and quadrupole couplings", "method": {"name": "r²SCAN+U (U = 1 eV on Pu)", "program": "dft", "known_error": "In our tests on 74 crystals, none a known magnet or with a U, 83 quadrupole couplings lay typically 10% from the measured ones, but small ones can be far off, and in four salts with nearly degenerate d orbitals Fe's Mössbauer splittings were mostly 1.6 to 3 times too large."}, "notes": ["The gradients are for atoms at rest. Vzz is the tensor's principal value of largest size. A coupling is the size of eQVzz/h, for the isotope's tabulated quadrupole moment Q (Stone, IAEA, INDC(NDS)-0833, 2021). A site's number counts its element's sites in the structure's order.", "Spin–orbit coupling is left out, which can move the gradients at and beside Pu. In our tests it moved some heavy elements' by next to nothing, and Bi's in Bi₂Se₃ by over half.", "The gradients are those of the magnetic state, whose order, uneven filling of the orbitals or slight distortion can give a site a gradient or an asymmetry that the structure's symmetry forbids. Where it makes a site's atoms differ, the largest is given. An NQR line leaves out the hyperfine field of that order, which would split it.", "The remaining notes are on the crystal's structure and ground state.", "In our tests, r²SCAN+U put plutonium's dihalides, Pu₂Cl₅ and Pu₂Br₅ 40 to 110 meV per atom below mixtures of the metal and the trihalide. That is doubtful, since a study of the phase diagram of Pu and PuCl₃ found no lower chloride (Los Alamos report LADC-5728).", "The ground state's two gaps alone don't show whether spin–orbit coupling has inverted the bands.", "With spin–orbit coupling a gap in r²SCAN+U is usually too narrow, unless the bands are inverted, so it needn't be nearer the real one than the gap without.", "r²SCAN+U can choose the wrong magnetic order, or give one to a crystal that really has none."], "caution": "Some of these results are doubtful; see the notes after them.", "values": {"sites": {"Cs1": {"Vzz_1e21_V_per_m2": -6.5, "asymmetry": 0.32, "isotope": "133Cs", "quadrupole_coupling_size_MHz": 0.539, "highest_NQR_line_MHz": 0.114}, "Cs2": {"Vzz_1e21_V_per_m2": -3.47, "asymmetry": 0.45, "isotope": "133Cs", "quadrupole_coupling_size_MHz": 0.288, "highest_NQR_line_MHz": 0.06}, "Na": {"Vzz_1e21_V_per_m2": 0.82, "asymmetry": 0.61, "isotope": "23Na", "quadrupole_coupling_size_MHz": 2.06, "highest_NQR_line_MHz": 1.09}, "Pu": {"Vzz_1e21_V_per_m2": null}, "Br1": {"Vzz_1e21_V_per_m2": 4.76, "asymmetry": 0.36, "Vzz_axis": "along b", "isotope": "79Br", "quadrupole_coupling_size_MHz": 35.5, "highest_NQR_line_MHz": 18.1}, "Br2": {"Vzz_1e21_V_per_m2": -7.24, "asymmetry": 0.76, "Vzz_axis": "along b", "isotope": "79Br", "quadrupole_coupling_size_MHz": 54.0, "highest_NQR_line_MHz": 29.5}, "Br3": {"Vzz_1e21_V_per_m2": -5.73, "asymmetry": 0.99, "isotope": "79Br", "quadrupole_coupling_size_MHz": 42.8, "highest_NQR_line_MHz": 24.6}, "Br4": {"Vzz_1e21_V_per_m2": 6.91, "asymmetry": 0.48, "Vzz_axis": "towards a neighbouring Pu", "isotope": "79Br", "quadrupole_coupling_size_MHz": 51.6, "highest_NQR_line_MHz": 26.8}, "Br5": {"Vzz_1e21_V_per_m2": 3.15, "asymmetry": 0.15, "Vzz_axis": "at 17° to its shortest bond (to Na)", "isotope": "79Br", "quadrupole_coupling_size_MHz": 23.5, "highest_NQR_line_MHz": 11.8}}}, "structure": {"cell": {"a": 4.674, "b": 20.053, "c": 14.892}, "sites": [["Cs", "4a", 0, 0.109, 0], ["Cs", "4a", 0, 0.132, 0.3948], ["Na", "4a", 0, 0.489, 0.2207], ["Pu", "4a", 0, 0.2089, 0.6852], ["Br", "4a", 0, 0.0605, 0.6391], ["Br", "4a", 0, 0.2844, 0.0514], ["Br", "4a", 0, 0.3064, 0.3176], ["Br", "4a", 0, 0.3611, 0.6936], ["Br", "4a", 0, 0.4987, 0.9056]], "relaxed_in": "r²SCAN+U (U = 1 eV on Pu)", "starting_structure": "a calculated one from the Alexandria database"}, "ground_state": {"method": "r²SCAN+U", "program": "dft", "energy_above_hull_meV_per_atom": 17, "magnetic_order": "ferromagnetic", "kind_of_order_is_decided_in_this_method": false}, "notes_on_the_results": {"notes": ["In 10²¹ V/m², Vzz comes out as +11.8 (asymmetry 0.41) at Pu. That isn't given as a value, since the f shell may be partly filled, and this calculation can't be relied on for which of its orbitals are filled.", "By Löwdin's projections, Br2's p orbital along the axis of Vzz holds 1.82 electrons, and the two across it 1.77 each on average; Br3's p orbital along the axis of Vzz holds 1.83 electrons, and the two across it 1.78 each on average; Br4's p orbital along the axis of Vzz holds 1.81 electrons, and the two across it 1.83 each on average. These counts move charge from anions to cations, so they compare only between sites with like neighbours, and to about 0.03 electron. In our tests an imbalance of under 0.2 electron followed the gradient poorly.", "Where the asymmetry is near 1, Vzz's sign and axis say little.", "The remaining notes are on the crystal's structure and ground state.", "The crystal's relaxation moved far from the starting structure.", "The lowest calculated mixture of competing phases rests on the fitted energy of Pu, with which that metal's compounds can be off by 1 eV for each of its atoms. Alloys and other metal-rich compounds of Pu are left out in r²SCAN+U, and one of them might lower the mixture.", "The ground state's moments on plutonium are the spins alone, without the orbital moments that spin–orbit coupling brings. The real moments on plutonium, and their order, may be quite different, or they may vanish.", "The magnetic order is undecided, since the lowest states are too close to rank with confidence.", "The gap depends on the order: in r²SCAN+U and on the same k-points, another state, with opposed spins and no net moment, has a gap that is 0.05 eV wider.", "The electrons with a U may settle in several states, and this is the lowest that a search found in this cell."]}, "run_times": {"this_property": ["r²SCAN+U single point with electric field gradients (18 atoms, 81 k-points, spin-polarised): 1.8 min on 16 vCPUs (Intel Xeon).", "r²SCAN+U single point (18 atoms, 81 k-points, spin-polarised): 2.2 min on 16 vCPUs (Intel Xeon).", "Together these used 64 vCPU-minutes."]}}